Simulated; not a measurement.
{"formula": "Ba3OSe2", "space_group": "C2/c", "property": "Bader charges", "method": {"name": "r²SCAN+rVV10, with Bader's analysis of the density", "program": "our DFT code", "known_error": "In our tests on over 100 crystals, our DFT code's and VASP's mean charges of an element differed by 0.01 e in the median, and by about 0.3 e at most, in perchlorates, where our DFT code's match a calculation with all the electrons."}, "notes": ["A Bader charge is not an oxidation state: in a salt it's usually smaller, and in an alloy it also counts how the atoms share the space.", "Our own script averages the atoms' charges, and gives any maximum of the density on a bond between two like atoms of a non-metal or metalloid to those atoms.", "The remaining notes are on the crystal's structure and ground state.", "The gap in r²SCAN+rVV10 is typically 20 to 30% too narrow, by our tests."], "structure": {"cell": {"a": 7.007, "b": 14.212, "c": 15.691, "beta": 94.71}, "sites": [["Ba", "4e", 0, 0.0137, 0.25], ["Ba", "4e", 0, 0.4003, 0.25], ["Ba", "8f", 0.185, 0.3245, 0.8684], ["Ba", "8f", 0.2363, 0.0975, 0.5318], ["O", "8f", 0.2224, 0.4958, 0.8416], ["Se", "8f", 0.2203, 0.2069, 0.3427], ["Se", "8f", 0.241, 0.1019, 0.9273]], "relaxed_in": "r²SCAN+rVV10", "starting_structure": "a calculated one from the Alexandria database"}, "values": {"mean_charges_e": {"Ba": 1.45, "O": -1.45, "Se": -1.45}, "mean_basin_volumes_Å3": {"Ba": 28.7, "O": 18.6, "Se": 45.0}}, "ground_state": {"method": "r²SCAN+rVV10", "program": "our DFT code", "energy_above_hull_meV_per_atom": 71, "magnetic_order": "none"}, "run_times": {"this_property": ["Our DFT code, r²SCAN+rVV10 single point with Bader charges (24 atoms, 75 k-points): 29 s on 16 vCPUs (Intel Xeon)."]}}